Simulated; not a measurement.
{"material": "amorphous SiO₂/largely crystalline HfO₂ with an oxide layer of 75% Sr and 25% In", "family": "dipole layers between amorphous silica and largely crystalline hafnia", "design": {"dopant": "Sr", "codopant": "In", "share": 25}, "added_cations_1e14_per_cm2": {"In": 1.81, "Sr": 5.44}, "method": "Learned potentials made this structure. NEP89 quenched the two films, and PET-MAD relaxed them, and then, with every mass set to 25 u, melted the middle of the stack at 5000 K, held it at 3200 K for 4.5 ps, cooled it to 1400 K in 9 ps and then to 100 K, and relaxed it. r²SCAN at 500 eV (PAW, Γ point, dipole correction) then relaxed it for up to 12 steps, towards 0.12 eV/Å. Atoms tagged 0 stayed where the potentials put them, and those tagged 2 moved as one body. The undoped stacks' and crystalline oxides' values were calculated beforehand in the DFT code, with the same PAW files. A threshold shift is the vacuum step of a blank, which is the same stack with a layer of HfO₂, less this stack's.", "check_against_measurements": "This method missed its check: for six elements, differences between mean shifts were 0.32 V off, where 0.25 was allowed and predicting no change gives 0.44. That supports a large change's direction, and not its size. The other quantities are unchecked. No measured shift was compared for In. Measured with Sr alone, in other stacks: the most negative of five caps of unknown dose (Kirsch et al., Applied Physics Letters, 2008), whose shifts were 0.25 to 0.6 V in size (Sivasubramani et al., VLSI Symposium 2007).", "limits": "There is no silicon channel, gate metal or fixed charge, and the layer was put at the interface by hand. The potentials have no explicit long-range electrostatics. PET-MAD's energies favour large dipoles more than r²SCAN's do, so it probably exaggerates differences between layers. The slab's free faces can set its gap. The melt's height is fixed by an assumed volume for each oxide, which the added thickness mostly repeats.", "note": "This is one small glass. Its step scatters from glass to glass by 0.6 to 1.2 V, depending on the layer, so only the mean of many is a prediction. A state's shares are as the DFT code divides it among the atoms, and another division would give other shares.", "zero_of_the_shifts": "The blank only adds HfO₂ to HfO₂, which should shift nothing, yet its vacuum step lies 0.26 ± 0.05 V from that of the stack with no layer, for an unknown cause. So the zero of these shifts is unsure by about that much, and those from the blank were mostly more negative than the measured ones.", "threshold_shift_of_all_cells_V": {"mean": -1.067, "standard_error": 0.08, "cells": 127, "mean_from_the_stack_with_no_layer": -0.805}, "r2SCAN": {"vacuum_step_hafnia_less_silica_eV": 0.95, "slab_gap_eV": 3.254, "highest_filled_state_shares": {"O": 0.94, "Si": 0.0, "Hf": 0.05, "Sr": 0.01, "In": 0.0}, "lowest_empty_state_shares": {"O": 0.7, "Si": 0.2, "Hf": 0.01, "Sr": 0.05, "In": 0.04}, "threshold_shift_V": -2.845, "largest_force_left_eV_per_angstrom": 0.427, "dopants": {"In": {"effective_coordination_number": 4.82, "oxygen_bond_angstrom": 2.125, "share_of_its_oxygens_on_Si": 0.33, "share_of_its_oxygens_on_Hf": 0.67}, "Sr": {"effective_coordination_number": 5.23, "oxygen_bond_angstrom": 2.518, "share_of_its_oxygens_on_Si": 0.56, "share_of_its_oxygens_on_Hf": 0.59}}, "Si_O_Si_bridges": 42, "oxygens_on_one_Si": 12, "O_O_bonds": 0}, "structure_from_the_learned_potentials": {"cell_angstrom": [10.5, 10.5, 29.0], "elements": "O O O O Si Si O Si Si Si Si O O Si O O O O Si O O O Si O O O Si Si O Si Si Si Si O O O O Si O O O Si O Si O O O O Si O O O O O O Si Si O Si O O O O O Si O O O O Si O O Hf O O O O O O O O O O O O O O Hf O Hf O Hf O O Hf O O O O O Hf Hf O Hf O O O O O Hf O Hf Hf Hf O Hf O Hf O Hf O O O O O O Hf Hf Hf O Hf O O O Hf Hf Hf O O O O Hf Hf O O O O O Sr Sr O Sr Sr In Sr In Sr O O O O", "tags": "11100110101111110100100100100100010101110111101110000011010011101010010111211112112221122211221212112121222222211222121212121112221211212112111211111111111111111", "positions_angstrom": [[10.227, 7.784, 11.989], [2.399, 10.267, 15.316], [2.882, 6.799, 12.707], [1.158, 9.436, 7.28], [10.282, 9.322, 8.087], [5.423, 5.197, 13.235], [4.824, 1.172, 13.088], [3.871, 9.848, 6.595], [0.115, 7.251, 13.519], [7.702, 5.45, 6.546], [4.124, 0.127, 9.46], [4.626, 5.129, 11.841], [9.181, 3.441, 12.802], [1.705, 1.258, 14.874], [3.195, 7.67, 15.198], [9.224, 7.221, 14.322], [6.388, 6.367, 6.347], [2.246, 1.433, 13.283], [8.786, 3.986, 8.939], [4.925, 8.612, 6.425], [10.325, 4.25, 9.373], [4.45, 1.598, 8.916], [5.206, 7.167, 7.108], [2.118, 8.457, 10.865], [5.641, 7.363, 8.673], [8.546, 9.056, 5.507], [3.333, 8.088, 11.914], [4.771, 2.083, 7.403], [7.656, 3.997, 5.812], [1.116, 5.132, 9.792], [1.164, 9.407, 5.669], [3.706, 4.853, 8.003], [9.131, 0.048, 5.91], [4.458, 4.558, 9.441], [3.899, 6.18, 7.067], [7.983, 3.674, 10.326], [9.299, 10.493, 7.539], [7.848, 3.429, 11.992], [6.94, 10.056, 12.417], [5.813, 6.65, 13.742], [9.624, 7.906, 7.626], [0.594, 8.027, 10.625], [2.069, 4.707, 11.047], [5.868, 8.292, 9.967], [5.589, 9.904, 9.614], [0.422, 7.996, 5.26], [3.395, 0.31, 10.898], [4.734, 7.978, 11.099], [3.674, 4.287, 10.885], [3.931, 3.467, 7.171], [6.352, 2.299, 7.271], [4.395, 0.877, 6.36], [0.125, 0.099, 5.203], [2.744, 9.601, 5.41], [0.109, 1.196, 15.032], [3.473, 1.375, 12.203], [9.46, 7.758, 5.99], [0.54, 6.642, 9.832], [7.792, 2.586, 6.617], [8.871, 6.288, 5.77], [6.817, 4.388, 12.897], [7.058, 1.976, 11.896], [4.392, 4.632, 14.42], [8.246, 1.367, 5.627], [6.454, 0.927, 13.044], [8.867, 2.793, 7.828], [3.649, 2.761, 11.395], [2.251, 5.004, 8.702], [7.91, 5.144, 8.152], [2.525, 8.914, 14.422], [3.472, 9.816, 8.182], [10.388, 9.258, 9.717], [2.4, 2.577, 18.052], [0.979, 8.483, 14.13], [1.673, 9.516, 23.794], [5.916, 9.576, 19.846], [1.984, 5.488, 16.268], [8.761, 4.38, 18.258], [6.127, 7.852, 18.056], [6.915, 6.017, 23.797], [3.453, 9.532, 20.072], [6.923, 1.187, 14.539], [1.987, 7.765, 21.977], [9.73, 9.52, 23.744], [9.727, 6.024, 23.752], [8.584, 9.573, 20.148], [7.908, 2.66, 16.413], [5.768, 0.768, 23.366], [4.517, 4.275, 21.784], [8.359, 6.021, 22.275], [6.317, 0.859, 17.995], [4.689, 7.808, 19.629], [4.517, 0.768, 21.779], [7.243, 4.27, 21.981], [7.405, 5.975, 18.463], [7.242, 0.769, 21.981], [3.341, 2.55, 20.044], [4.473, 6.028, 23.742], [8.66, 6.007, 20.178], [0.722, 6.134, 19.851], [5.771, 4.269, 23.369], [4.81, 0.807, 19.615], [7.241, 7.769, 21.984], [4.799, 4.282, 19.646], [1.99, 0.768, 21.977], [9.77, 0.769, 21.791], [9.729, 2.519, 23.746], [6.916, 9.519, 23.797], [1.988, 4.271, 21.972], [3.105, 9.517, 22.261], [4.474, 9.52, 23.734], [10.037, 0.619, 19.707], [2.614, 5.778, 14.494], [0.525, 0.767, 23.372], [9.769, 4.271, 21.792], [5.767, 7.768, 23.37], [0.993, 1.297, 18.568], [0.525, 4.268, 23.373], [8.122, 9.407, 16.281], [0.523, 7.766, 23.375], [0.627, 9.431, 19.731], [1.672, 6.014, 23.795], [8.568, 7.792, 18.394], [1.672, 2.521, 23.788], [1.035, 4.042, 18.502], [5.983, 2.534, 19.895], [7.546, 2.587, 18.423], [3.108, 6.019, 22.264], [8.357, 9.519, 22.273], [4.475, 2.52, 23.733], [10.036, 4.429, 19.743], [6.916, 2.519, 23.793], [7.758, 6.153, 16.426], [3.756, 1.05, 17.9], [8.36, 2.519, 22.272], [10.084, 7.78, 19.691], [3.106, 2.52, 22.259], [5.888, 6.034, 19.85], [8.949, 2.53, 20.078], [9.77, 7.766, 21.791], [3.36, 5.95, 20.112], [2.114, 5.939, 18.269], [7.357, 9.562, 18.422], [4.517, 7.767, 21.781], [8.81, 0.714, 18.132], [3.356, 9.267, 13.062], [0.536, 7.488, 17.646], [7.385, 8.26, 10.394], [9.055, 4.393, 15.046], [5.303, 6.801, 16.13], [3.589, 4.316, 18.008], [7.883, 0.18, 10.307], [2.168, 9.568, 17.892], [9.283, 7.656, 16.394], [5.185, 2.254, 15.995], [8.681, 0.837, 15.796], [7.509, 7.859, 12.759], [2.398, 2.32, 15.894], [0.721, 5.777, 13.752], [6.225, 4.234, 18.029], [3.465, 7.472, 18.036]]}, "structure_after_r2SCAN": {"cell_angstrom": [10.5, 10.5, 29.0], "elements": "O O O O Si Si O Si Si Si Si O O Si O O O O Si O O O Si O O O Si Si O Si Si Si Si O O O O Si O O O Si O Si O O O O Si O O O O O O Si Si O Si O O O O O Si O O O O Si O O Hf O O O O O O O O O O O O O O Hf O Hf O Hf O O Hf O O O O O Hf Hf O Hf O O O O O Hf O Hf Hf Hf O Hf O Hf O Hf O O O O O O Hf Hf Hf O Hf O O O Hf Hf Hf O O O O Hf Hf O O O O O Sr Sr O Sr Sr In Sr In Sr O O O O", "tags": "11100110101111110100100100100100010101110111101110000011010011101010010111211112112221122211221212112121222222211222121212121112221211212112111211111111111111111", "positions_angstrom": [[10.601, 7.959, 12.03], [2.845, 10.348, 15.305], [2.891, 6.956, 12.616], [1.158, 9.436, 7.28], [10.282, 9.322, 8.087], [5.562, 5.047, 13.154], [5.304, 1.159, 12.882], [3.871, 9.848, 6.595], [0.467, 7.36, 13.54], [7.702, 5.45, 6.546], [4.215, 0.106, 9.439], [4.656, 5.303, 11.826], [9.124, 4.13, 12.707], [2.185, 1.363, 14.885], [3.755, 7.751, 15.063], [9.554, 7.428, 14.28], [6.388, 6.367, 6.347], [2.708, 1.526, 13.303], [8.786, 3.986, 8.939], [4.925, 8.612, 6.425], [10.316, 4.311, 9.396], [4.45, 1.598, 8.916], [5.206, 7.167, 7.108], [2.359, 8.557, 10.67], [5.641, 7.363, 8.673], [8.546, 9.056, 5.507], [3.482, 8.194, 11.837], [4.771, 2.083, 7.403], [7.656, 3.997, 5.812], [1.157, 5.126, 9.836], [1.164, 9.407, 5.669], [3.706, 4.853, 8.003], [9.131, 0.048, 5.91], [4.503, 4.611, 9.412], [3.899, 6.18, 7.067], [7.975, 3.601, 10.283], [9.299, 10.493, 7.539], [7.947, 3.436, 11.966], [7.266, 9.898, 12.397], [6.345, 6.316, 13.696], [9.624, 7.906, 7.626], [0.824, 8.096, 10.593], [2.146, 4.629, 11.039], [5.992, 8.308, 9.924], [5.702, 9.908, 9.521], [0.422, 7.996, 5.26], [3.602, 0.348, 10.909], [4.922, 8.028, 11.112], [3.788, 4.337, 10.891], [3.931, 3.467, 7.171], [6.352, 2.299, 7.271], [4.395, 0.877, 6.36], [0.125, 0.099, 5.203], [2.744, 9.601, 5.41], [0.582, 1.349, 14.956], [3.868, 1.415, 12.176], [9.46, 7.758, 5.99], [0.668, 6.669, 9.891], [7.792, 2.586, 6.617], [8.871, 6.288, 5.77], [6.531, 3.838, 12.676], [7.803, 1.791, 12.018], [4.521, 4.634, 14.355], [8.246, 1.367, 5.627], [6.907, 0.801, 13.047], [8.867, 2.793, 7.828], [3.951, 2.821, 11.379], [2.251, 5.004, 8.702], [7.91, 5.144, 8.152], [2.923, 8.981, 14.431], [3.472, 9.816, 8.182], [10.49, 9.268, 9.699], [3.022, 2.756, 18.021], [1.367, 8.484, 14.314], [2.357, 9.716, 23.734], [6.557, 9.743, 19.796], [2.37, 5.633, 16.256], [9.391, 4.545, 18.15], [6.718, 8.015, 17.974], [7.6, 6.218, 23.736], [4.103, 9.731, 19.998], [7.3, 1.042, 14.563], [2.672, 7.966, 21.917], [10.415, 9.721, 23.684], [10.411, 6.225, 23.691], [9.226, 9.78, 20.068], [8.34, 2.808, 16.285], [6.452, 0.968, 23.305], [5.202, 4.476, 21.724], [9.044, 6.222, 22.215], [6.927, 1.028, 17.95], [5.319, 7.991, 19.562], [5.202, 0.968, 21.719], [7.927, 4.47, 21.921], [8.025, 6.169, 18.431], [7.926, 0.97, 21.92], [4.005, 2.75, 19.967], [5.158, 6.228, 23.682], [9.299, 6.189, 20.109], [1.344, 6.334, 19.792], [6.456, 4.47, 23.308], [5.457, 0.977, 19.566], [7.926, 7.97, 21.923], [5.418, 4.479, 19.576], [2.675, 0.968, 21.917], [10.454, 0.97, 21.73], [10.414, 2.72, 23.686], [7.6, 9.72, 23.737], [2.672, 4.472, 21.911], [3.79, 9.718, 22.201], [5.159, 9.721, 23.674], [10.652, 0.821, 19.644], [2.915, 5.915, 14.482], [1.209, 0.968, 23.312], [10.453, 4.472, 21.732], [6.451, 7.969, 23.309], [1.622, 1.478, 18.516], [1.21, 4.469, 23.312], [8.7, 9.573, 16.286], [1.207, 7.967, 23.315], [1.251, 9.636, 19.689], [2.356, 6.215, 23.735], [9.172, 7.97, 18.351], [2.356, 2.722, 23.728], [1.692, 4.205, 18.542], [6.638, 2.732, 19.818], [8.148, 2.783, 18.37], [3.792, 6.22, 22.203], [9.042, 9.72, 22.213], [5.159, 2.721, 23.673], [10.643, 4.615, 19.684], [7.6, 2.72, 23.732], [8.325, 6.34, 16.393], [4.38, 1.223, 17.847], [9.044, 2.72, 22.211], [10.712, 7.986, 19.63], [3.791, 2.721, 22.199], [6.521, 6.228, 19.805], [9.576, 2.73, 20.013], [10.454, 7.967, 21.731], [4.001, 6.132, 20.044], [2.706, 6.124, 18.245], [7.973, 9.728, 18.367], [5.201, 7.968, 21.721], [9.426, 0.95, 18.05], [3.555, 9.368, 12.979], [1.129, 7.713, 17.599], [7.531, 8.227, 10.249], [9.519, 4.609, 15.113], [5.811, 6.752, 16.141], [4.203, 4.528, 17.907], [8.11, 0.092, 10.289], [2.788, 9.755, 17.886], [9.862, 7.854, 16.341], [5.749, 2.282, 15.997], [9.171, 0.984, 15.771], [7.882, 7.639, 12.589], [2.905, 2.405, 15.886], [0.977, 5.848, 13.815], [6.832, 4.446, 17.968], [4.066, 7.631, 17.964]]}, "run_times": ["melt and quench of 2 cells with the learned potential PET-MAD, 64 runs (161 atoms): 3,834 to 8,552 s each on 4 vCPUs (AMD EPYC).", "r²SCAN relaxation, 128 runs (161 atoms): 103 to 1,333 s each on 16 vCPUs (AMD EPYC, Intel Xeon).", "HSE06 single point, 4 runs (161 atoms): 414 to 574 s each on 16 vCPUs (AMD EPYC)."]}